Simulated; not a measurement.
{"material": "amorphous Zn₅₄Mg₂₂Hf₁₆Sn₈ oxide", "family": "amorphous oxide semiconductors", "design": {"base": "Zn", "second": "Hf", "second_percent": 16, "third": "Sn", "third_percent": 8, "fourth": "Mg", "fourth_percent": 22}, "nominal_atomic_percent": {"Hf": 7.14, "Mg": 9.82, "O": 55.36, "Sn": 3.57, "Zn": 24.11}, "method": "One cell of this glass, which learned potentials quenched from the melt and DFT then relaxed. One cell's values scatter about the glass's. Springs kept the hot anions from pairing. So fast a quench leaves more disorder than a real glass has, and the composition may really crystallise or unmix. VASP then calculated the cells in r²SCAN+rVV10 at one k-point, without spin. A cell counts as relaxed if no force is over 0.15 eV/Å. A learned potential proposes how the ions follow a strain or a field, and directions in which it slides are pinned. That can leave one cell's modulus a fifth too high. The moduli are Voigt's averages, an upper bound. Neighbours are counted within 1.32 times the cation's usual distance to its three nearest anions, and their means are over the cations. The mean bond length averages each kind of bond's median. The formation energy is from the elements' crystals and molecules, whose runs had their own cutoff and k-meshes, with no correction. The electrons' responses are plain r²SCAN's. The spectrum is of independent electrons on a finer mesh, with the empty bands raised by HSE06's shift. Tauc's line is fitted where α is 30,000 to 200,000 per cm, and no gap is given where it ends well below the cells' lowest transitions. The index is at 633 nm, from ε∞ in a finite field, with that spectrum's dispersion.", "check_against_measurements": {"summary": "Against measurements on dense films and bulk glasses of oxides and oxynitrides, this method's mean error, and its root-mean-square error in a change, were: density 1% low and 5% (45 cases); Young's modulus 18% low and 21% (29 cases); index 1% high and 3% (34 cases); dielectric constant κ 3% low and 37% (76 cases); Tauc gap 13% low and 23% (31 cases, and 1 with no value). Over amorphous materials of all sorts, they were 1% high and 2% for 50 bond lengths, and 1% high and 13% for 53 coordination numbers. No formation energy or thermal conductivity was compared.", "properties": {"density": {"bar": "met", "least_change_taken_as_resolved": "12%"}, "Young's modulus": {"bar": "missed, with an error in a change of 21% (23% among films), against a bar of 11% and 64% for predicting no change", "least_change_taken_as_resolved": "26%"}, "refractive index": {"bar": "missed, with an error in a change of 4.1% among films, against a bar of 3.5% and 19% for predicting no change", "least_change_taken_as_resolved": "7%"}, "dielectric constant κ": {"bar": "missed, with an error in a change of 37% (45% among films), against a bar of 15% and 90% for predicting no change", "least_change_taken_as_resolved": "57%"}, "mean bond length": {"bar": "missed, with an error in a change of 2.7% among films, against a bar of 2% and 22% for predicting no change", "least_change_taken_as_resolved": "4%"}, "mean coordination number": {"bar": "missed, with an error in a change of 13% (15% among films), against a bar of 10% and 69% for predicting no change", "least_change_taken_as_resolved": "17%"}}}, "atoms_in_the_cell": {"Hf": 7, "Mg": 10, "O": 54, "Sn": 3, "Zn": 24}, "density_g_per_cm3": 5.966, "youngs_modulus_gpa": 116.274, "mean_coordination": 4.614, "mean_bond_length_angstrom": 2.018, "formation_energy_ev_per_atom": -2.308, "static_dielectric_constant": 13.588, "refractive_index": 1.958, "bulk_modulus_gpa": 123.682, "shear_modulus_gpa": 43.279, "electronic_dielectric_constant": 3.697, "hse06_gap_between_levels_at_gamma_ev": 3.371, "failures": [], "structure_from_the_learned_potential": {"cubic_cell_side_angstrom": 10.612, "positions_angstrom": {"Hf": [[2.179, 7.489, 5.339], [10.492, 1.306, 9.016], [0.15, 7.554, 8.482], [4.388, 4.242, 9.168], [10.274, 5.523, 4.94], [9.754, 9.562, 6.209], [9.57, 2.84, 6.539]], "Mg": [[9.188, 9.519, 0.794], [4.527, 3.48, 2.263], [7.35, 7.791, 5.777], [2.54, 9.615, 7.765], [6.717, 7.077, 9.364], [2.801, 1.627, 0.141], [1.401, 6.397, 2.27], [7.018, 5.097, 7.012], [7.758, 1.628, 0.966], [1.403, 4.802, 7.93]], "O": [[8.853, 4.706, 6.343], [10.099, 10.041, 4.26], [2.556, 7.56, 1.208], [10.341, 2.343, 2.716], [8.017, 0.159, 2.312], [0.547, 9.979, 1.6], [1.923, 1.11, 4.069], [7.701, 9.674, 6.027], [3.677, 8.415, 6.439], [8.319, 3.477, 0.697], [0.124, 5.388, 1.089], [9.176, 7.385, 5.282], [4.503, 9.584, 8.733], [1.317, 10.579, 9.076], [4.981, 4.014, 0.414], [6.101, 7.919, 4.256], [1.11, 4.896, 3.478], [9.232, 0.664, 10.463], [6.293, 2.405, 2.688], [10.3, 8.179, 10.333], [5.325, 0.325, 4.653], [0.309, 3.431, 5.251], [6.596, 7.016, 7.371], [10.365, 5.656, 8.791], [3.757, 2.222, 9.142], [6.216, 1.217, 10.471], [9.156, 8.657, 7.948], [6.593, 0.84, 7.693], [3.214, 0.734, 6.758], [8.646, 7.956, 1.969], [1.062, 6.086, 6.384], [0.96, 8.756, 6.646], [6.029, 4.659, 5.372], [2.074, 7.953, 8.955], [6.969, 8.965, 9.953], [3.408, 10.419, 0.632], [2.613, 3.012, 1.704], [6.21, 3.983, 8.357], [7.831, 5.907, 10.346], [8.84, 2.797, 8.535], [2.451, 4.95, 9.677], [3.534, 6.178, 4.703], [8.107, 2.17, 5.023], [3.641, 3.154, 4.19], [3.261, 4.172, 7.284], [5.985, 5.01, 2.685], [2.898, 8.977, 3.908], [4.794, 6.433, 9.31], [0.902, 2.302, 10.476], [0.719, 7.294, 3.877], [9.837, 0.777, 7.024], [5.485, 9.434, 1.875], [8.765, 4.813, 3.594], [0.684, 2.892, 7.824]], "Sn": [[7.104, 3.77, 3.941], [5.326, 10.057, 10.512], [1.61, 2.99, 3.562]], "Zn": [[5.285, 6.207, 3.982], [2.49, 2.324, 7.511], [1.454, 4.102, 0.44], [6.938, 8.391, 2.571], [4.738, 7.692, 7.812], [9.158, 1.027, 3.639], [1.56, 9.214, 0.025], [9.032, 4.449, 9.602], [6.862, 0.774, 5.779], [4.657, 9.129, 4.906], [9.382, 6.694, 0.586], [4.695, 0.84, 8.008], [6.959, 2.303, 8.945], [0.119, 1.185, 1.244], [6.731, 4.692, 0.825], [6.175, 0.471, 2.924], [1.31, 10.075, 3.384], [9.65, 8.219, 3.549], [3.959, 4.454, 5.57], [9.63, 4.072, 2.014], [7.486, 9.731, 8.205], [3.63, 1.265, 4.93], [3.061, 6.769, 10.156], [3.521, 8.987, 2.068]]}}, "structure_relaxed_by_dft": {"cubic_cell_side_angstrom": 10.602, "positions_angstrom": {"Hf": [[2.175, 7.498, 5.33], [10.475, 1.308, 9.009], [0.16, 7.54, 8.439], [4.392, 4.238, 9.161], [10.262, 5.528, 4.944], [9.746, 9.566, 6.199], [9.566, 2.842, 6.534]], "Mg": [[9.179, 9.499, 0.774], [4.525, 3.484, 2.276], [7.341, 7.788, 5.768], [2.544, 9.605, 7.76], [6.719, 7.077, 9.352], [2.82, 1.647, 0.169], [1.395, 6.396, 2.267], [7.016, 5.101, 7.003], [7.747, 1.618, 0.974], [1.404, 4.797, 7.931]], "O": [[8.85, 4.709, 6.345], [10.078, 10.037, 4.251], [2.557, 7.548, 1.212], [10.331, 2.338, 2.715], [7.994, 0.134, 2.312], [0.538, 9.953, 1.596], [1.921, 1.108, 4.067], [7.697, 9.668, 6.011], [3.672, 8.418, 6.433], [8.306, 3.464, 0.702], [0.128, 5.385, 1.093], [9.164, 7.378, 5.272], [4.499, 9.563, 8.729], [1.282, 10.536, 9.041], [4.965, 3.998, 0.424], [6.103, 7.924, 4.243], [1.106, 4.904, 3.488], [9.218, 0.666, 10.465], [6.284, 2.396, 2.69], [10.29, 8.174, 10.293], [5.32, 0.331, 4.656], [0.329, 3.434, 5.257], [6.586, 7.014, 7.361], [10.356, 5.642, 8.786], [3.755, 2.214, 9.138], [6.208, 1.207, 10.473], [9.143, 8.641, 7.928], [6.587, 0.832, 7.69], [3.209, 0.732, 6.757], [8.643, 7.939, 1.947], [1.048, 6.101, 6.401], [0.957, 8.753, 6.631], [6.031, 4.664, 5.366], [2.085, 7.925, 8.922], [6.97, 8.955, 9.949], [3.399, 10.418, 0.629], [2.61, 3.024, 1.722], [6.211, 3.974, 8.34], [7.821, 5.892, 10.328], [8.837, 2.784, 8.531], [2.456, 4.937, 9.669], [3.531, 6.18, 4.697], [8.102, 2.181, 5.021], [3.64, 3.155, 4.195], [3.262, 4.175, 7.286], [5.978, 5.004, 2.68], [2.888, 8.974, 3.908], [4.802, 6.416, 9.303], [0.92, 2.283, 10.465], [0.714, 7.293, 3.875], [9.819, 0.789, 7.015], [5.471, 9.409, 1.868], [8.766, 4.807, 3.598], [0.68, 2.894, 7.828]], "Sn": [[7.1, 3.766, 3.935], [5.32, 10.038, 10.503], [1.606, 2.992, 3.576]], "Zn": [[5.287, 6.211, 3.976], [2.488, 2.325, 7.511], [1.446, 4.094, 0.433], [6.953, 8.408, 2.566], [4.721, 7.673, 7.803], [9.137, 1.027, 3.63], [1.545, 9.197, 0.01], [9.026, 4.435, 9.593], [6.861, 0.784, 5.776], [4.66, 9.128, 4.904], [9.383, 6.685, 0.555], [4.692, 0.835, 8.001], [6.961, 2.293, 8.948], [0.125, 1.178, 1.247], [6.721, 4.69, 0.819], [6.148, 0.466, 2.92], [1.297, 10.068, 3.383], [9.631, 8.221, 3.536], [3.964, 4.463, 5.574], [9.623, 4.07, 2.007], [7.491, 9.725, 8.2], [3.627, 1.266, 4.928], [3.066, 6.759, 10.15], [3.506, 8.991, 2.067]]}}, "run_times": ["melt and quench on the learned potential PET-MAD-S 1.6 (with VASP's single points, to correct its pressure), 6 runs (98 to 101 atoms): 1,991 to 5,201 s each on 16 vCPUs (AMD EPYC, Intel Xeon).", "r²SCAN+rVV10 relaxation in VASP, 6 runs (98 to 101 atoms): 568 to 3,363 s each on 16 vCPUs (AMD EPYC, Intel Xeon).", "r²SCAN response to a field in VASP, 4 runs (98 to 101 atoms): 1,677 to 2,306 s each on 16 vCPUs (AMD EPYC, Intel Xeon).", "r²SCAN+rVV10 force constants in VASP, 4 runs (98 to 101 atoms): 816 to 1,971 s each on 16 vCPUs (AMD EPYC, Intel Xeon).", "r²SCAN+rVV10 elastic constants in VASP, 6 runs (98 to 101 atoms): 1,445 to 4,020 s each on 16 vCPUs (AMD EPYC, Intel Xeon).", "HSE06 levels in VASP, 4 runs (98 to 101 atoms): 159 to 260 s each on 16 vCPUs (AMD EPYC, Intel Xeon).", "r²SCAN optical spectrum in VASP, 4 runs (98 to 101 atoms): 932 to 2,188 s each on 16 vCPUs (AMD EPYC, Intel Xeon)."]}